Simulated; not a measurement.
{"formula": "Ba2SrUO6", "space_group": "P2_1/c", "property": "Raman spectrum", "method": {"name": "harmonic modes at Γ, from force constants, Born charges and Raman tensors by perturbation theory in r²SCAN, with Placzek's formula for a powder's areas at 532 nm and 300 K, off resonance", "program": "The DFT code, with our own scripts for the modes, their symmetries and their areas", "known_error": "In our tests on 40 insulators, half of 110 measured Raman lines were met within 1.4%, and nine in ten within 7%; the line of largest area was the one that is measured strongest in 8 of 10 crystals (whose spectra we took from memory), and no efficiency was set against a measured one."}, "notes": ["Strongest means of largest area. Widths aren't calculated, and a narrow line may stand taller.", "Only a few kinds of bond are examined in naming a mode's motion, so it may also stretch others.", "The vibrations are calculated without spin–orbit coupling, which can shift them with such heavy atoms.", "The remaining notes are on the crystal's structure and ground state.", "Where empty 5f levels set the gap, that in r²SCAN can be far narrower than a hybrid functional's, and we haven't tested it against measurement.", "With spin–orbit coupling a gap in r²SCAN is usually too narrow, so it needn't be nearer the real one than the gap without."], "caution": "Some of these results are doubtful; see the notes after them.", "structure": {"cell": {"a": 6.254, "b": 6.301, "c": 10.81, "beta": 125.09}, "sites": [["Ba", "4e", 0.2578, 0.0336, 0.7491], ["Sr", "2a", 0, 0, 0], ["U", "2d", 0.5, 0, 0.5], ["O", "4e", 0.1845, 0.0302, 0.2732], ["O", "4e", 0.2782, 0.6914, 0.043], ["O", "4e", 0.3634, 0.2343, 0.0524]], "relaxed_in": "r²SCAN", "starting_structure": "a calculated one from the Materials Project"}, "values": {"lines_allowed_by_symmetry": 24, "strongest_line_cm-1": 713, "strongest_line_percent_of_area": 24, "strongest_line_efficiency_1e-9_per_cm_per_sr": 160, "total_efficiency_1e-9_per_cm_per_sr": 660, "lines": [{"frequency_cm-1": 68, "symmetry": "Ag", "area_percent_of_strongest": 8, "kinetic_energy_and_motion": "Ba 56%, O 44%"}, {"frequency_cm-1": 81, "symmetry": "Ag", "area_percent_of_strongest": 20, "kinetic_energy_and_motion": "Ba 90%"}, {"frequency_cm-1": 82, "symmetry": "Bg", "area_percent_of_strongest": 4, "kinetic_energy_and_motion": "Ba 72%, O 28%"}, {"frequency_cm-1": 89, "symmetry": "Ag", "area_percent_of_strongest": 38, "kinetic_energy_and_motion": "Ba 89%"}, {"frequency_cm-1": 92, "symmetry": "Bg", "area_percent_of_strongest": 26, "kinetic_energy_and_motion": "Ba 90%"}, {"frequency_cm-1": 105, "symmetry": "Bg", "area_percent_of_strongest": 7, "kinetic_energy_and_motion": "Ba 51%, O 49%"}, {"frequency_cm-1": 110, "symmetry": "Bg", "area_percent_of_strongest": 33, "kinetic_energy_and_motion": "Ba 72%, O 28%"}, {"frequency_cm-1": 135, "symmetry": "Ag", "area_percent_of_strongest": 21, "kinetic_energy_and_motion": "Ba 50%, O 50%"}, {"frequency_cm-1": 136, "symmetry": "Bg", "area_percent_of_strongest": 12, "kinetic_energy_and_motion": "O 98%; turns UO₆ groups"}, {"frequency_cm-1": 158, "symmetry": "Ag", "area_percent_of_strongest": 11, "kinetic_energy_and_motion": "O 89%; turns UO₆ groups"}, {"frequency_cm-1": 214, "symmetry": "Bg", "area_percent_of_strongest": 5, "kinetic_energy_and_motion": "O 90%; turns UO₆ groups"}, {"frequency_cm-1": 223, "symmetry": "Ag", "area_percent_of_strongest": 2, "kinetic_energy_and_motion": "O 98%; turns UO₆ groups"}, {"frequency_cm-1": 273, "symmetry": "Ag", "area_percent_of_strongest": 12, "kinetic_energy_and_motion": "O 99%; bends UO₆ groups"}, {"frequency_cm-1": 299, "symmetry": "Bg", "area_percent_of_strongest": 5, "kinetic_energy_and_motion": "O 99%; bends UO₆ groups"}, {"frequency_cm-1": 319, "symmetry": "Bg", "area_percent_of_strongest": 23, "kinetic_energy_and_motion": "O 99%; bends UO₆ groups"}, {"frequency_cm-1": 328, "symmetry": "Ag", "area_percent_of_strongest": 30, "kinetic_energy_and_motion": "O 100%; bends UO₆ groups"}, {"frequency_cm-1": 336, "symmetry": "Ag", "area_percent_of_strongest": 40, "kinetic_energy_and_motion": "O 100%; bends UO₆ groups"}, {"frequency_cm-1": 378, "symmetry": "Bg", "area_percent_of_strongest": 7, "kinetic_energy_and_motion": "O 100%; bends UO₆ groups"}, {"frequency_cm-1": 410, "symmetry": "Ag", "area_percent_of_strongest": 2, "kinetic_energy_and_motion": "O 100%; stretches U–O antisymmetrically"}, {"frequency_cm-1": 422, "symmetry": "Ag", "area_percent_of_strongest": 6, "kinetic_energy_and_motion": "O 100%; stretches U–O antisymmetrically"}, {"frequency_cm-1": 429, "symmetry": "Bg", "area_percent_of_strongest": 4, "kinetic_energy_and_motion": "O 100%; stretches U–O antisymmetrically"}, {"frequency_cm-1": 551, "symmetry": "Bg", "area_percent_of_strongest": "<1", "kinetic_energy_and_motion": "O 99%; stretches U–O antisymmetrically"}, {"frequency_cm-1": 709, "symmetry": "Bg", "area_percent_of_strongest": "<1", "kinetic_energy_and_motion": "O 100%; stretches U–O symmetrically"}, {"frequency_cm-1": 713, "symmetry": "Ag", "area_percent_of_strongest": 100, "kinetic_energy_and_motion": "O 100%; stretches U–O symmetrically"}], "optical_modes_by_where_symmetry_allows_them": {"Raman": "12Ag + 12Bg", "infrared": "17Au + 16Bu"}, "mean_electronic_permittivity": 3.89}, "ground_state": {"method": "r²SCAN", "program": "dft", "energy_above_hull_meV_per_atom": 0, "magnetic_order": "none"}, "notes_on_the_results": {"notes": ["In the vibration at 713 cm⁻¹, with the largest move of an atom taken as 0.1 Å, the first-order changes of length include +0.09 to +0.10 Å for U–O (2.08 to 2.10 Å long), −0.09 to −0.08 Å for Sr–O (2.47 to 2.49 Å long) and −0.04 to 0.00 Å for Ba–O (2.67 to 3.17 Å long, and changing most at 2.69).", "For the three strongest lines, the sites with at least 15% of the kinetic energy are: O2 (36%), O1 (32%) and O3 (32%) in the Ag line at 713 cm⁻¹; O1 (47%), O3 (37%) and O2 (15%) in the Ag line at 336 cm⁻¹; Ba (89%) in the Ag line at 89 cm⁻¹. An element's sites are numbered in the structure's order.", "With a least direct gap of only 2.53 eV in r²SCAN, the Raman strengths are rough, and in our test a gap of 1.2 eV gave ZnO the wrong strongest line. They grow fast as a gap narrows, so any error in the gap shows in them, and a laser of 2.33 eV that is near the real gap, or above it, gives other strengths, by resonance.", "A compound of uranium(VI) may be coloured, and near resonance with the laser, even where its calculated gap is wide. In our own test HSE06 gave Cs₂UO₂Cl₄, in space group C2/m, a gap of 4.2 eV, whereas that crystal starts to absorb at 2.5 eV (as quoted by Oher et al., arXiv:1912.05408).", "A separate calculation of its harmonic spectrum, by frozen waves, found no imaginary mode at its own wavevectors."]}, "run_times": {"this_property": ["r²SCAN DFPT Γ-point phonons, permittivity and Born charges with their ground state (20 atoms, 48 k-points, 128-point k-mesh for the field's response in a reduced basis): 19 min on 16 vCPUs (Intel Xeon).", "r²SCAN DFPT Raman tensors and χ⁽²⁾ with their ground state (20 atoms, 48 k-points, 4×4×4 k-mesh for the field's response in a reduced basis): 14 min on 16 vCPUs (Intel Xeon).", "Together these used 8.8 vCPU-hours."]}}